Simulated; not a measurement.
{"formula": "Cr2FeAl", "space_group": "Immm", "property": "magnetic ground state among collinear orders", "method": {"name": "r²SCAN", "program": "dft", "known_error": "On metals of V to Ni other than oxides and halides in our tests, it told rightly whether a magnet has a net moment or is an antiferromagnet in 82 of 96, made strong magnets' net moments 14% too large on average, and gave moments to 13 of 22 that have no magnetic order. Its competing phases and elements may have used any of our builds. Put on one zero, their energies agreed within 0.13 meV per atom in nine of ten, but about one magnetic run in fifty ended in another state."}, "notes": ["The moments are spins alone, and a site's is that within a sphere whose radius is about 0.4 of its atom's shortest bond.", "r²SCAN puts the magnetic metals Cr, Fe and Co too low in energy beside many of their compounds, so one that has been made can seem unstable, most of all where that element is among its competing phases.", "Plain r²SCAN's moments in the antiferromagnetic metals that we tested were about right where the measured ones are large, but 1 to 2 μB too high where those are about 2 μB or less. Plain r²SCAN also gives moments, small or large, to many metals that have no magnetic order."], "caution": "Some of these results are doubtful; see the notes after them.", "structure": {"cell": {"a": 3.027, "b": 3.921, "c": 8.391}, "sites": [["Cr", "4i", 0, 0, 0.238], ["Fe", "2b", 0, 0.5, 0.5], ["Al", "2d", 0.5, 0, 0.5]], "relaxed_in": "r²SCAN", "starting_structure": "a calculated one from the Alexandria database"}, "values": {"magnetic_order": "antiferromagnetic", "kind_of_order_is_decided_in_this_method": true, "net_moment_μB_per_formula_unit": 0.0, "site_moments_μB": {"Cr": [2.35, -2.35], "Fe": [0.63, -0.63]}, "list_of_orders": [{"order": "the ground state's order (spins opposed in all of the Cr–Cr pairs at 2.48 Å, none of the Cr–Fe pairs at 2.51 Å and none of the Fe–Fe pairs at 3.03 Å)", "energy_meV_per_magnetic_atom": -174}, {"order": "spins opposed in all of the Cr–Cr pairs at 2.48 Å, half of the Cr–Fe pairs at 2.51 Å and none of the Fe–Fe pairs at 3.03 Å (2.3 μB on Fe)", "energy_meV_per_magnetic_atom": -121}, {"order": "spins opposed in all of the Cr–Cr pairs at 2.48 Å, all of the Cr–Fe pairs at 2.51 Å and none of the Fe–Fe pairs at 3.03 Å (1.8 μB on Fe)", "energy_meV_per_magnetic_atom": -118}, {"order": "parallel spins (0.1 μB on Cr and 2.4 μB on Fe)", "energy_meV_per_magnetic_atom": 0}]}, "ground_state": {"method": "r²SCAN", "program": "dft", "energy_above_hull_meV_per_atom": 156}, "notes_on_the_results": {"notes": ["By their coarse meshes of k-points, the list's energies can be several meV off.", "Spins are opposed in all of the Cr–Cr pairs at 2.48 Å and in none of the Cr–Fe pairs at 2.51 Å. The spins form alternating (010) layers, 2.0 Å apart.", "This is the lowest state found from 25 collinear starts. The list's distances and energies, per Cr or Fe atom, are from rougher runs with fewer k-points, on one structure close to the final one. With the two compared states relaxed and with the full k-points, this state lies 141 meV per Cr or Fe atom below parallel spins. The list leaves out further states, from −7.4 up."]}}